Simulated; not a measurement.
{"what": "Modifying a surface, as before an etch: added O, on bare Pt(111)", "coverage": "9 O atoms in the cell, which is 11.2 per nm², or 3/4 for each (1×1) cell of the unreconstructed face", "series": "The coverage changes, through 1, 3, 4, 6, 9, 12, 18 and 24 in the cell.", "method": "Plane-wave PAW DFT in our DFT code, with a smooth cutoff centred on 570 eV, a shifted 4×4 mesh, a dipole correction, and Gaussian smearing of 0.2 eV, extrapolated to zero. Slabs and gases were relaxed in r²SCAN+rVV10. RPBE and rev-vdW-DF2 are single points on the r²SCAN+rVV10 structures and lattice, and of those only rev-vdW-DF2 has dispersion. The cell keeps the untreated lattice, so a modified layer can be strained. Energies have no zero-point, thermal or spin–orbit terms, and none is a barrier. Each slab's energy had a search for lower electronic states, spin-polarised ones included. Each gas is the lowest of a few shapes, in each functional's own lowest spin, which needn't be the measured ground state.", "starting_surface": "Pt₆₀, over 80.1 Å². The slab was cut from the bulk crystal, with 5 atomic layers. The lowest 2 are held at the bulk's places.", "search": "Basin hopping with short anneals, on the learned potentials PET-MAD-XS and PET-MAD-S (1.6), which have no spin, tried 10,178 structures, with the added atoms on the surface, in its bonds and beneath it. From the lowest, 200 more were tried on another learned potential. The lowest structures on like materials were also tried here, first on a learned potential. The surface's own atoms could move, but none was added or lost. A structure didn't count if a molecule had come off, if two like added atoms had bonded, if one lay among the held atoms, or if it stood over 6 Å above the starting top. DFT calculated 19 of them and relaxed 14, with PET-MAD-S choosing the optimiser's steps. The lowest in this cell needn't be the real surface's form, nor one that it can reach.", "known_errors": "This kind's check against measurements passed for structures, and missed for energies and levels. In r²SCAN+rVV10, 25 bond lengths of adatoms on metals, Si and Ge were off by a mean 1.3% (0.03 Å), and the commonest site was right in all 30 layers, though for I on Ni(100) the lowest structure was a rebuilt one, and not the measured overlayer. It overbound H, O, Cl and I on metals by a mean 12% of the bond to the free atom (0.41 eV in 14 cases, against a mark of 8%), and by 28% in the four with a halogen. On those 14, rev-vdW-DF2 erred by 12% and RPBE by 5%. They take the lowest calculated coverage, which can be below the measured one. In r²SCAN+rVV10, eight changes of a work function, ionisation energy or electron affinity were off by a mean 38% (0.51 eV, against a mark of 25%), and 11 of 12 measured signs were right. The largest error was 87% (2.6 eV), for O on diamond, where the search found a rebuilt layer that the real surface needn't have. Against nine measured enthalpies of reactions among main-group gases, the bare electronic energies were off by a mean 2% (0.16 eV) in r²SCAN+rVV10, 8% in RPBE, 5% in rev-vdW-DF2 and 2% in HSE06. Against four of tungsten's fluorides, which also lack spin–orbit coupling, r²SCAN+rVV10 overbound by a mean 7% (0.9 eV). Removal energies haven't been checked against measurements, and aren't etch rates. They can jump by several eV between coverages, with how well the hole heals. Of about 1,600 whose remaining atoms another calculation also reached, a fifth were over 10% lower with the rest in its lowest known form. RPBE's removal energies can be far below the others'. In one test each on Si, TiN and HfO₂, relaxing the slabs in RPBE at its own volume raised them by 1, 5 and 19% (up to 0.65 eV), which closed under a fifth of that difference. A second search, twice as hard and from another seed, ended over 0.05 eV a cell above or below the first in 3 of 78 plain overlayers, and in 33 of 76 rebuilt layers. Those 33 differed by a median 3% of the mean reaction energy (0.04 eV), and four by over 10%. On the same structures and one k-point, VASP differed from our DFT code by a mean 0.7% in both 173 reaction energies (0.01 eV) and 100 removal energies (0.03 eV). Lower structures can still have been missed. A rebuilt layer's shift of levels depends on the structure that its search ended in, which all the methods share. In 76 such layers a second search moved it by a mean 22% (0.24 eV) in r²SCAN+rVV10, and by up to 2 eV, with a change of sign. It moved 78 plain overlayers' shifts by a mean 4%, and seven of those by 0.05 to 0.5 eV.", "doubts": ["Some of these results are doubtful; see the notes after them."], "lowest_structure_in_r²SCAN+rVV10": "Back bonds broken in the cell: 11. Added atoms that lie beneath a neighbour: 0. Atoms other than H, N, O, S and halogens that lie over 1.2 Å from the starting places that they best match: 3 Pt (up to 1.7 Å; 2 lifted by over 1.5 Å, and at most 1.7).", "reaction_energies_eV (negative is downhill)": [{"reaction": "1/2 O₂(g) → O(surface)", "mean_from_the_starting_surface": {"r²SCAN+rVV10": -1.0, "RPBE": -0.48, "rev-vdW-DF2": -0.93}, "methods_on_its_sign": "they agree", "mean_from_6_to_9_in_the_cell": {"r²SCAN+rVV10": -0.82, "RPBE": -0.21, "rev-vdW-DF2": -0.71}}, {"reaction": "O(g) → O(surface)", "mean_from_the_starting_surface": {"r²SCAN+rVV10": -3.83, "RPBE": -3.37, "rev-vdW-DF2": -4.01}, "methods_on_its_sign": "they agree"}, {"reaction": "H₂O(g) → O(surface) + H₂(g)", "mean_from_the_starting_surface": {"r²SCAN+rVV10": 1.48, "RPBE": 1.88, "rev-vdW-DF2": 1.5}, "methods_on_its_sign": "they agree"}], "taking_off_an_atom": {"about": "The energy to take one atom of the surface into the gas, alone or with ligands from within 5 Å. PET-MAD-S ranked up to 12 unlike atoms that have enough within that reach, mostly with only their own and the nearest others, and DFT relaxed what the easiest of those left behind. That had no further search, so each value is an upper bound on its reaction's energy in this cell. A lone atom was taken from a modified site. Bonds and moves are net changes, since a like atom can drop into the hole. Only these products were tried.", "from_this_surface": [{"leaves_as": "Pt(g)", "its_unpaired_electrons_in_r²SCAN+rVV10": 2, "energy_eV": {"r²SCAN+rVV10": 6.57, "RPBE": 4.73, "rev-vdW-DF2": 6.15}, "methods_on_the_sign": "they agree", "bonds_cut": {"Pt–Pt": 8, "Pt–O": 2}, "atoms_tried": 12, "largest_move_of_the_rest_Å": 0.42, "doubts": ["Some of these results are doubtful; see the notes after them."], "notes_on_the_results": {"doubts": ["It's magnetic in r²SCAN+rVV10 (0.7 μB over all atoms) but hardly or not at all in RPBE, so that may be r²SCAN's known excess of magnetism."]}}, {"leaves_as": "PtO₂(g)", "its_unpaired_electrons_in_r²SCAN+rVV10": 0, "energy_eV": {"r²SCAN+rVV10": 3.87, "RPBE": 1.1, "rev-vdW-DF2": 2.94}, "methods_on_the_sign": "they agree", "bonds_cut": {"Pt–Pt": 5, "Pt–O": 4}, "its_ligands": "It had 2 of its 2 ligands already.", "atoms_tried": 12, "largest_move_of_the_rest_Å": 0.24}], "from_the_starting_surface": [{"leaves_as": "Pt(g)", "its_unpaired_electrons_in_r²SCAN+rVV10": 2, "energy_eV": {"r²SCAN+rVV10": 7.4, "RPBE": 5.82, "rev-vdW-DF2": 7.03}, "methods_on_the_sign": "they agree", "bonds_cut": {"Pt–Pt": 9}, "atoms_tried": 1, "largest_move_of_the_rest_Å": 0.11, "doubts": ["Some of these results are doubtful; see the notes after them."], "notes_on_the_results": {"doubts": ["It's magnetic in r²SCAN+rVV10 (11.0 μB over all atoms) but hardly or not at all in RPBE, so that may be r²SCAN's known excess of magnetism."]}}]}, "the_modified_layer": {"about": "All in r²SCAN+rVV10, as means over each group. For the surface's own atoms, two numbers are the values before and after the modification. Bonds are judged by distance. A back bond joins two of the starting surface's atoms, other than H and terminal groups, and counts as broken once it's 25% longer or another atom has gone into it. ICOHP (more negative for a stronger covalent bond, and not a bond energy) and the bond order ICOBI come from our DFT code's own, still provisional projection, and compare only between bonds of the same elements. Bader's charges are left out where their basins are in doubt. Löwdin's depend on the projection, and show only trends.", "added_atoms": [{"atoms": "8 O, bonded to 3 Pt", "height_over_those_Å": 0.82, "Bader_charge_e": -0.77, "Löwdin_charge_e": -0.66, "O–Pt": {"length_Å": 2.007, "range_Å": [1.92, 2.1], "ICOHP_eV": -3.37, "ICOBI": 0.44}}, {"atoms": "1 O, bonded to 2 Pt", "height_over_those_Å": 1.01, "Bader_charge_e": -0.71, "Löwdin_charge_e": -0.62, "O–Pt": {"length_Å": 1.923, "ICOHP_eV": -4.47, "ICOBI": 0.58}}], "lowest_and_highest_added_atom_over_the_starting_top_Å": [1.03, 1.84], "mean_distance_to_the_nearest_like_added_atom_Å": {"O": 2.68}, "the_surface's_atoms": [{"atoms": "3 Pt, bonded to 1 O of the added atoms", "rise_Å": -0.04, "Bader_charge_e": [-0.06, 0.26], "change_of_Löwdin_charge_e": 0.3, "size_of_the_Hirshfeld_moment_μB": [0.18, 0], "back_bonds_an_atom": {"before": 9.0, "kept": 9.0}, "kept_back_bonds": {"to": "Pt", "length_Å": [2.782, 2.811], "ICOHP_eV": [-1.08, -1.0], "ICOBI": [0.184, 0.173]}}, {"atoms": "6 Pt, bonded to 2 O of the added atoms", "rise_Å": -0.01, "Bader_charge_e": [-0.05, 0.54], "change_of_Löwdin_charge_e": 0.52, "size_of_the_Hirshfeld_moment_μB": [0.18, 0], "back_bonds_an_atom": {"before": 9.0, "kept": 8.7, "broken": 0.3}, "kept_back_bonds": {"to": "Pt", "length_Å": [2.783, 2.86], "ICOHP_eV": [-1.08, -0.86], "ICOBI": [0.183, 0.157]}}, {"atoms": "1 Pt, bonded to 3 O of the added atoms", "rise_Å": 1.18, "Bader_charge_e": [-0.06, 0.89], "change_of_Löwdin_charge_e": 0.72, "size_of_the_Hirshfeld_moment_μB": [0.18, 0], "back_bonds_an_atom": {"before": 9.0, "kept": 5.0, "broken": 4.0}, "kept_back_bonds": {"to": "Pt", "length_Å": [2.776, 2.924], "ICOHP_eV": [-1.17, -0.5], "ICOBI": [0.203, 0.124]}}, {"atoms": "2 lifted Pt, bonded to 4 O of the added atoms", "rise_Å": 1.65, "Bader_charge_e": [-0.06, 1.13], "change_of_Löwdin_charge_e": 0.91, "size_of_the_Hirshfeld_moment_μB": [0.18, 0], "back_bonds_an_atom": {"before": 9.0, "kept": 5.5, "broken": 3.5}, "kept_back_bonds": {"to": "Pt", "length_Å": [2.776, 3.08], "ICOHP_eV": [-1.17, -0.12], "ICOBI": [0.203, 0.062]}}], "broken_back_bonds_in_the_cell": 11, "the_cell's_net_and_summed_absolute_moments_μB": {"before": [14.55, 14.5]}}, "levels_eV": {"work_function_before_and_after": {"r²SCAN+rVV10": [5.79, 6.47], "RPBE": [5.5, 6.06], "rev-vdW-DF2": [5.93, 6.47]}, "its_change": {"r²SCAN+rVV10": 0.68, "RPBE": 0.56, "rev-vdW-DF2": 0.54}}, "other_structures": {"others_that_r²SCAN+rVV10_relaxed_to_within_0.01_to_0.2_eV_a_cell": 6, "some_with_other_sites_or_bonds (which needn't be the next lowest)": [{"r²SCAN+rVV10_energy_above_this_one_eV_a_cell": 2.85, "added_atoms": "9 O bonded to 3 Pt, in an fcc hollow. Broken bonds of the surface's own: 0."}]}, "structure": {"about": "Relaxed in r²SCAN+rVV10, in Cartesian Å, and without its 36 deepest atoms.", "cell": [[9.615, 0.0, 0.0], [-4.807, 8.327, 0.0], [0.0, 0.0, 29.0]], "added": ["O -1.47 4.17 12.89", "O 7.82 1.45 12.83", "O 0.18 7.06 12.70", "O 2.79 6.79 12.70", "O 5.18 1.63 12.70", "O 5.36 4.50 12.53", "O 2.46 3.97 12.21", "O 2.37 1.34 12.12", "O -2.45 6.89 12.08"], "others": ["Pt 6.62 3.03 12.70", "Pt 6.41 0.07 12.69", "Pt 1.29 5.49 12.22", "Pt -3.62 8.28 11.36", "Pt 1.33 2.76 11.12", "Pt -0.84 4.30 11.06", "Pt 8.62 1.42 11.00", "Pt 3.79 6.91 10.97", "Pt 4.05 4.13 10.96", "Pt 6.31 5.45 10.96", "Pt 4.12 1.40 10.95", "Pt -0.72 7.06 10.92", "Pt 0.71 4.20 8.88", "Pt 0.65 1.40 8.85", "Pt 5.58 1.41 8.84", "Pt 5.46 6.98 8.83", "Pt 0.77 6.98 8.83", "Pt 3.09 0.07 8.82", "Pt 7.90 2.83 8.81", "Pt 3.10 2.78 8.80", "Pt -1.67 5.63 8.80", "Pt 7.86 0.02 8.80", "Pt 3.08 5.52 8.79", "Pt 5.55 4.14 8.77"]}, "notes_on_the_results": {"doubts": ["Of the starting surface: It's magnetic in r²SCAN+rVV10 (14.5 μB over all atoms) but hardly or not at all in RPBE, so that may be r²SCAN's known excess of magnetism."]}, "run_times": ["r²SCAN+rVV10 relaxation of the starting surface in our DFT code, with other functionals' single points (60 atoms): 2,117 s on 16 vCPUs (AMD EPYC).", "r²SCAN+rVV10 relaxations of a gas in our DFT code, with other functionals' single points, 6 runs (1 to 3 atoms): 29 to 1,999 s each on 8 vCPUs (AMD EPYC).", "relaxations with the treatment undone, on the learned potential PET-MAD-S (1.6): 34 s on 32 vCPUs (AMD EPYC).", "r²SCAN+rVV10 relaxations of the surfaces that products leave behind, in our DFT code, with other functionals' single points, 2 runs (59 to 68 atoms): 1,170 to 5,035 s each on 32 vCPUs (AMD EPYC).", "basin hopping on the learned potentials PET-MAD-XS and PET-MAD-S (1.6), 2 runs (69 atoms): 1,102 to 1,517 s each on 16 vCPUs (AMD EPYC).", "random changes to structures, with no calculation: 10 s on 4 vCPUs (AMD EPYC).", "relaxations with a learned potential, and not DFT, 2 runs (69 atoms): 1 to 7 s each on one shared H100.", "r²SCAN+rVV10 relaxations of a coverage's candidates in our DFT code, with other functionals' single points (69 atoms): 16,773 s on 32 vCPUs (AMD EPYC)."]}